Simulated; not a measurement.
{"formula": "HfTi3O8", "space_group": "P-1", "property": "Seebeck coefficient against doping and temperature", "of": {"carriers": "electrons"}, "method": {"name": "Boltzmann equation at a constant relaxation time, on r²SCAN's bands with spin–orbit coupling", "program": "The DFT code and BoltzTraP2 26.3.1", "known_error": "In our only tests with gaps over 1 eV in r²SCAN, on three oxides and TiCoSb, whose gaps reach 2.2 eV, it fell short of all 14 measured coefficients, typically by a third. Our checks add no k-points between the lines that a note describes, so a value can occasionally be off by several times what they show, above all where many bands cross near an edge, as in a supercell."}, "notes": ["Each mass is that of one parabolic band with as many electrons and the same conductivity or Seebeck coefficient.", "The values without an axis are for grains of all orientations side by side. In so low a symmetry the axes are the conductivity's principal ones, which are found anew at each doping and temperature.", "While one sign of carrier conducts, the coefficient depends on how the relaxation time changes with energy, and not on its length. The second set of values has scattering in proportion to the density of states, which in doped crystals missed measurements by more, nearly always falling short, and sometimes had the wrong sign.", "Doping only moves the Fermi level in the static crystal's bands, which is crude at 10²¹ per cm³. Phonon drag and polarons are left out, and whether the crystal can be so doped or so heated isn't calculated.", "The remaining notes are on the crystal's structure and ground state.", "The gap in r²SCAN is typically 20 to 30% too narrow, by our tests."], "caution": "Some of these results are doubtful; see the notes after them.", "structure": {"cell": {"a": 4.891, "b": 5.16, "c": 9.853, "alpha": 91.16, "beta": 90.99, "gamma": 99.23}, "sites": [["Hf", "2i", 0.2148, 0.2923, 0.228], ["Ti", "2i", 0.2172, 0.2761, 0.7245], ["Ti", "2i", 0.2349, 0.7904, 0.5234], ["Ti", "2i", 0.2372, 0.7901, 0.0265], ["O", "2i", 0.0377, 0.0412, 0.3764], ["O", "2i", 0.0461, 0.0427, 0.8702], ["O", "2i", 0.0598, 0.5562, 0.3781], ["O", "2i", 0.0687, 0.5327, 0.881], ["O", "2i", 0.4231, 0.6312, 0.6524], ["O", "2i", 0.4411, 0.1368, 0.5934], ["O", "2i", 0.4409, 0.6567, 0.1605], ["O", "2i", 0.4441, 0.1448, 0.0863]], "relaxed_in": "r²SCAN", "starting_structure": "an ordered model of a disordered alloy, made by putting other elements into a structure from the Materials Project or the Crystallography Open Database and relaxing it with the learned potential PET-OMat"}, "values": {"net_doping_per_cm3": [1e+18, 1e+19, 1e+20, 1e+21], "seebeck_coefficient_microvolt_per_K": {"300 K": [-763, -565, -368, -180], "600 K": [-833, -634, -436, -239], "900 K": [-861, -663, -464, -265]}, "seebeck_coefficient_with_scattering_by_density_of_states_microvolt_per_K": {"300 K": [-724, -525, -328, -143], "600 K": [-802, -603, -405, -211], "900 K": [-839, -640, -442, -245]}, "seebeck_coefficient_by_axis_microvolt_per_K": {"best conducting": {"300 K": [-750, -552, -354, -166], "600 K": [-819, -621, -422, -226], "900 K": [-849, -651, -452, -254]}, "second": {"300 K": [-762, -564, -367, -182], "600 K": [-840, -641, -443, -248], "900 K": [-868, -670, -472, -273]}, "third": {"300 K": [-818, -620, -422, -225], "600 K": [-861, -662, -464, -262], "900 K": [-879, -680, -482, -282]}}, "conductivity_over_relaxation_time_1e18_per_ohm_m_s": {"300 K": [0.0034, 0.034, 0.34, 3.2], "600 K": [0.0029, 0.029, 0.29, 2.8], "900 K": [0.0024, 0.024, 0.24, 2.3]}, "conductivity_over_relaxation_time_by_axis_1e18_per_ohm_m_s": {"best conducting": {"300 K": [0.0061, 0.061, 0.6, 5.6], "600 K": [0.0047, 0.047, 0.46, 4.4], "900 K": [0.0037, 0.037, 0.36, 3.5]}, "second": {"300 K": [0.0026, 0.026, 0.26, 2.4], "600 K": [0.0023, 0.023, 0.23, 2.2], "900 K": [0.002, 0.02, 0.2, 1.9]}, "third": {"300 K": [0.0015, 0.015, 0.15, 1.7], "600 K": [0.0018, 0.018, 0.18, 1.8], "900 K": [0.0016, 0.016, 0.16, 1.6]}}, "fermi_level_above_the_conduction_band_bottom_eV": {"300 K": [-0.17, -0.11, -0.05, 0.02], "600 K": [-0.39, -0.27, -0.15, -0.02], "900 K": [-0.63, -0.45, -0.27, -0.09]}, "conductivity_mass_in_electron_masses": {"300 K": [8.3, 8.3, 8.4, 8.7], "600 K": [9.7, 9.7, 9.8, 10], "900 K": [12, 12, 12, 12]}, "seebeck_mass_in_electron_masses": {"300 K": [8.1, 8.1, 8.1, 8.1], "600 K": [6.9, 6.9, 6.9, 6.7], "900 K": [5.7, 5.7, 5.7, 5.5]}, "highest_power_factor_over_relaxation_time_1e10_W_per_m_K2_s": {"300 K": 11, "600 K": 16, "900 K": 17}, "doping_at_that_power_factor_per_cm3": {"300 K": 1e+21, "600 K": 1e+21, "900 K": 1e+21}, "seebeck_coefficient_at_that_power_factor_microvolt_per_K": {"300 K": -180, "600 K": -239, "900 K": -265}, "gap_of_these_bands_eV": 2.87}, "ground_state": {"method": "r²SCAN", "program": "dft", "energy_above_hull_meV_per_atom": 50, "magnetic_order": "none"}, "notes_on_the_results": {"notes": ["The electrons are so heavy that they may hop rather than move in bands, which the calculation assumes.", "The bands have a gap of 2.87 eV, against a gap of 2.87 eV without spin–orbit coupling.", "Within 0.3 eV of their bottom, the conduction bands have minima at the zone-boundary point k = (0.5, −0.5, 0) (one valley), at a point near k = (0.26, 0.4, 0.22) (2 valleys, 0.07 eV higher), at the zone-boundary point k = (0.5, −0.5, 0.5) (one valley, 0.19 eV higher) and at the zone-boundary point k = (0, 0.5, 0) (one valley, 0.27 eV higher). Here k is in the reciprocal axes of the conventional cell. Valleys with a barrier of under 15 meV between them count as one. Where two bands cross, the interpolation can make the crossing look like a valley.", "The sums count the calculated bands' states within 1.2 eV of the band edges, with BoltzTraP2's limit on the Fermi function's argument (fd._FD_XMAX) set to 60. For the second set, our script finds the mean squared velocity at each energy in bins of 0.005 meV, on up to eight randomly shifted k-meshes.", "BoltzTraP2 interpolated the bands from 2,260 k-points that symmetry leaves distinct, and misses further points near the edges by about 2 meV. The crystal's lattice planes lie up to 9.8 Å apart, so each k-point near a band edge was put on a line of 16 across the zone, at right angles to those planes. As a check, the sums were repeated with lines of half as many, and with a Fourier series that is smoother from one line to the next, each time with other random shifts. That changes the given tables of Seebeck coefficients and conductivities by 1% or less, with a coefficient's size taken as at least 86 μV/K and at most 500.", "The highest power factor is sought among the dopings of 10¹⁷ to 10²¹ per cm³ that give the coefficient the carriers' own sign, and leave the Fermi level within 0.5 eV of the gap. At 300, 600 and 900 K it is still rising at one of those limits."]}, "run_times": {"this_property": ["r²SCAN+SOC single point with band energies, 15 runs (24 atoms, 40 k-points): from 38 s (bands at 52 k-points) to 2.2 min (bands at 169 k-points) on 16 vCPUs, summing to 25 min.", "BoltzTraP2, band interpolation and Boltzmann transport, 3 runs (24 atoms, 25 bands): from 32 s (1,132 irreducible k-points) to 64 s (2,260 irreducible k-points) on 4 vCPUs (Intel Xeon), summing to 2.5 min.", "BoltzTraP2, band interpolation and search for valleys (24 atoms, 25 bands, 404 irreducible k-points): 6 s on 4 vCPUs (AMD EPYC).", "Together these used 6.8 vCPU-hours."]}}